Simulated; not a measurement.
{"formula": "Cs7SbH2Br2", "space_group": "Imm2", "property": "refractive index and optical absorption", "method": {"name": "r²SCAN+rVV10 by independent particles, moved to HSE06's gap, without excitons, local fields, phonons or spin–orbit coupling", "program": "dft", "known_error": "In our tests on 54 crystals with direct gaps over 1.2 eV, it missed the refractive index measured below the gap by 3% on average, while Abbe numbers were about a quarter too high, and absorption near the edge was often only half the measured."}, "notes": ["If p, d or f levels of Sb form a band edge, spin–orbit coupling mixes them, which can brighten a weak or forbidden transition, though not one that parity forbids, and can shrink the spread between polarisations.", "The onsets share the error of HSE06's gap. In our tests on 150 semiconductors to which it gave 1 to 4 eV, HSE06 missed the measured gap by 0.3 eV on average, and was up to about 1 eV too narrow in ionic ones.", "The remaining notes are on the crystal's structure and ground state.", "Without spin–orbit coupling, a narrow gap in r²SCAN+rVV10 of a compound of Sb, Te, Hg or Tl can be too wide as well as too narrow."], "caution": "Some of these results are doubtful; see the notes after them.", "structure": {"cell": {"a": 6.766, "b": 24.082, "c": 6.858}, "sites": [["Cs", "2a", 0, 0, 0], ["Cs", "4d", 0, 0.0977, 0.4479], ["Cs", "4d", 0, 0.2368, 0.9229], ["Cs", "4d", 0, 0.4039, 0.3955], ["Sb", "2b", 0, 0.5, 0.8865], ["H", "4d", 0, 0.1164, 0.8951], ["Br", "4d", 0, 0.2501, 0.4225]], "relaxed_in": "r²SCAN+rVV10", "starting_structure": "a calculated one from the Alexandria database"}, "values": {"refractive_index_at_long_wavelengths": 2.08, "electronic_permittivity": 4.31, "refractive_index_at_589_nm": 3.21, "refractive_index_at_589_nm_by_polarisation": {"along a": 2.67, "along b": 4.17, "along c": 2.57}, "birefringence_at_long_wavelengths": 0.009, "birefringence_at_589_nm": 1.596, "abbe_number": null, "onset_of_direct_absorption_at_1_per_μm_eV": 1.63, "onset_above_band_gap_eV": 0.3, "onset_of_direct_absorption_at_10_per_μm_eV": 2.05, "direct_absorption_at_589_nm_per_μm": 22, "efficiency_of_an_ideal_solar_cell_0.5_μm_thick_by_direct_absorption_percent": 22.7}, "ground_state": {"method": "r²SCAN+rVV10", "program": "dft", "energy_above_hull_meV_per_atom": 73, "magnetic_order": "none"}, "notes_on_the_results": {"notes": ["Every transition is moved up by 0.31 eV, which makes the least direct gap 1.57 eV, as in HSE06. The band gap in HSE06 is 1.34 eV, and without phonons nothing is absorbed between the two.", "The transition across r²SCAN+rVV10's least direct gap, at Γ, is weak: its Kane energy 2|p|²/m is 0.85 eV, as a mean over polarisations (1.2 along a, 0.00 along b and 1.3 along c). That is summed over the 2 transitions within about 0.03 eV of the lowest. No transition at that point up to 3.0 eV higher has a mean Kane energy of 1 eV.", "Some polarisation reaches 1 per μm at 1.60 eV, and at 1.96 eV all of them do, a spread of 0.36 eV. By axis, it is first reached at 1.60 eV along a, 1.96 eV along b and 1.62 eV along c.", "Up to 9 eV, the mean ε₂, smoothed by 0.1 eV, has 5 peaks, of which the lowest in energy and the most prominent are 5.4 at 2.2 eV, 5.4 at 2.5 eV, 2.4 at 4.6 eV and 1.9 at 6.3 eV.", "Light of 589 nm lies above the direct gap, so the index there is the real part of a complex one, which we haven't tested and which can change fast with the wavelength. The mean index doesn't rise from 656 nm to 486, where it is 2.72 and 2.23, so it has no Abbe number.", "Sunlight (AM1.5G) offers 35.1 mA/cm² above the band gap of 1.34 eV, of which a film 500 nm thick on a mirror, with no reflection at its front, absorbs 23.9 by direct transitions. With only the radiative loss of a perfect absorber with that gap, a film's efficiency would be 22.7%.", "Spin–orbit coupling, which is left out, narrows the least direct gap by 0.12 eV, and may move the onsets by as much."]}, "run_times": {"this_property": ["HSE06 single point with band energies (12 atoms, 32 k-points, bands at 3 k-points): 27 s on 32 vCPUs (Intel Xeon).", "r²SCAN+rVV10 single point with independent-particle optics (12 atoms, 32 k-points, 16-point k-mesh for the optics, 139 bands, k·p interpolation between the k-points): 90 s on 4 vCPUs (Intel Xeon).", "r²SCAN+rVV10 single point with independent-particle optics (12 atoms, 32 k-points, 1 k-point for the optics, 23 empty bands): 86 s on 4 vCPUs (Intel Xeon).", "Together these used 26 vCPU-minutes."]}}